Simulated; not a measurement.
{"material": "amorphous SiO₂/largely crystalline HfO₂ with an oxide layer of 75% Ba and 25% Ca", "family": "dipole layers between amorphous silica and largely crystalline hafnia", "design": {"dopant": "Ca", "codopant": "Ba", "share": 75}, "added_cations_1e14_per_cm2": {"Ba": 5.44, "Ca": 1.81}, "method": "Learned potentials made this structure. NEP89 quenched the two films, and PET-MAD relaxed them, and then, with every mass set to 25 u, melted the middle of the stack at 5000 K, held it at 3200 K for 4.5 ps, cooled it to 1400 K in 9 ps and then to 100 K, and relaxed it. r²SCAN at 500 eV (PAW, Γ point, dipole correction) then relaxed it for up to 12 steps, towards 0.12 eV/Å. Atoms tagged 0 stayed where the potentials put them, and those tagged 2 moved as one body. The undoped stacks' and crystalline oxides' values were calculated beforehand in the DFT code, with the same PAW files. A threshold shift is the vacuum step of a blank, which is the same stack with a layer of HfO₂, less this stack's.", "check_against_measurements": "This method missed its check: for six elements, differences between mean shifts were 0.32 V off, where 0.25 was allowed and predicting no change gives 0.44. That supports a large change's direction, and not its size. The other quantities are unchecked. No measured shift was compared for Ba. No measured shift was compared for Ca.", "limits": "There is no silicon channel, gate metal or fixed charge, and the layer was put at the interface by hand. The potentials have no explicit long-range electrostatics. PET-MAD's energies favour large dipoles more than r²SCAN's do, so it probably exaggerates differences between layers. The slab's free faces can set its gap. The melt's height is fixed by an assumed volume for each oxide, which the added thickness mostly repeats.", "note": "This is one small glass. Its step scatters from glass to glass by 0.6 to 1.2 V, depending on the layer, so only the mean of many is a prediction. A state's shares are as the DFT code divides it among the atoms, and another division would give other shares.", "zero_of_the_shifts": "The blank only adds HfO₂ to HfO₂, which should shift nothing, yet its vacuum step lies 0.26 ± 0.05 V from that of the stack with no layer, for an unknown cause. So the zero of these shifts is unsure by about that much, and those from the blank were mostly more negative than the measured ones.", "threshold_shift_of_all_cells_V": {"mean": -1.33, "standard_error": 0.085, "cells": 128, "mean_from_the_stack_with_no_layer": -1.065}, "r2SCAN": {"vacuum_step_hafnia_less_silica_eV": -1.19, "slab_gap_eV": 3.595, "highest_filled_state_shares": {"O": 0.93, "Si": 0.0, "Hf": 0.04, "Ba": 0.03, "Ca": 0.0}, "lowest_empty_state_shares": {"O": 0.43, "Si": 0.0, "Hf": 0.57, "Ba": 0.0, "Ca": 0.0}, "threshold_shift_V": -0.672, "largest_force_left_eV_per_angstrom": 0.099, "dopants": {"Ba": {"effective_coordination_number": 5.99, "oxygen_bond_angstrom": 2.717, "share_of_its_oxygens_on_Si": 0.48, "share_of_its_oxygens_on_Hf": 0.62}, "Ca": {"effective_coordination_number": 5.17, "oxygen_bond_angstrom": 2.388, "share_of_its_oxygens_on_Si": 0.64, "share_of_its_oxygens_on_Hf": 0.55}}, "Si_O_Si_bridges": 43, "oxygens_on_one_Si": 10, "O_O_bonds": 0}, "structure_from_the_learned_potentials": {"cell_angstrom": [10.5, 10.5, 29.0], "elements": "O O O O Si O Si O O O O O Si O O Si Si Si O Si Si O O O Si O Si O O Si O O O Si O O O O O Si Si O O Si O O O O O Si Si O O O O O O Si Si O Si O O O Si Si O O Si O O Si O Hf Hf O O O O O O O O O O O O Hf O O Hf Hf O O O Hf Hf O O Hf O Hf Hf O Hf Hf Hf Hf O O Hf O Hf O O O O O O O O O O Hf O O O O Hf Hf Hf Hf O O O O Hf O Hf O O Hf O O Ba O Ba Ba Ba O Ca O O O O Ca O Ba O Ba", "tags": "0100111100100001010001101111000100100000111011001000101111110001101011012121122222111221122212221112111211211122221211112111212221121222222121111111111111111111", "positions_angstrom": [[7.958, 3.794, 7.493], [6.255, 8.962, 9.987], [5.118, 6.359, 5.193], [9.864, 5.05, 5.942], [2.965, 9.565, 9.442], [1.044, 3.117, 9.811], [3.693, 3.269, 12.29], [8.176, 9.241, 15.025], [9.252, 0.925, 7.645], [0.346, 1.408, 5.512], [4.372, 2.633, 13.556], [6.62, 9.999, 7.507], [1.799, 3.466, 8.456], [5.679, 4.941, 7.282], [5.818, 0.955, 5.334], [0.892, 3.292, 11.409], [1.825, 1.175, 6.189], [6.819, 10.213, 10.98], [1.164, 7.209, 6.4], [4.845, 2.131, 5.885], [5.746, 4.946, 5.649], [5.997, 3.636, 9.55], [6.502, 0.631, 14.264], [1.703, 10.051, 6.195], [0.873, 0.365, 10.96], [5.69, 0.609, 11.589], [0.01, 6.232, 11.678], [9.564, 4.244, 14.71], [5.318, 7.782, 7.523], [0.31, 5.913, 6.974], [3.46, 8.271, 5.848], [4.501, 4.544, 11.464], [8.858, 8.914, 8.674], [5.643, 9.071, 8.456], [3.169, 8.503, 10.68], [2.117, 8.838, 8.274], [7.311, 4.863, 5.185], [4.976, 3.59, 5.133], [1.847, 2.175, 7.477], [2.095, 8.552, 6.675], [8.947, 7.308, 9.18], [0.996, 9.526, 11.903], [7.801, 0.53, 9.952], [9.296, 1.217, 6.015], [10.412, 4.588, 11.512], [3.35, 3.911, 8.89], [4.357, 10.012, 8.774], [9.771, 6.56, 8.0], [7.578, 6.655, 9.588], [6.4, 3.652, 7.966], [5.002, 7.804, 5.923], [8.697, 2.614, 5.439], [9.976, 7.142, 10.472], [8.28, 0.032, 5.466], [10.282, 0.194, 9.85], [7.413, 5.362, 13.484], [2.133, 3.698, 12.37], [8.979, 10.491, 8.951], [7.028, 9.606, 13.914], [1.512, 6.833, 11.938], [6.719, 10.214, 5.87], [3.318, 1.574, 5.611], [5.481, 2.404, 7.395], [0.548, 1.728, 11.839], [8.836, 5.602, 14.177], [8.514, 4.124, 5.997], [2.277, 0.36, 10.129], [6.064, 8.851, 5.245], [4.435, 3.603, 10.043], [9.704, 6.503, 13.043], [1.253, 4.799, 7.707], [2.184, 8.318, 11.982], [6.249, 2.4, 22.043], [9.199, 9.563, 19.685], [7.713, 2.398, 23.436], [2.318, 9.44, 17.79], [8.951, 6.353, 17.899], [0.996, 5.901, 22.046], [0.996, 9.405, 22.043], [0.998, 2.404, 22.053], [8.971, 9.414, 21.846], [3.76, 7.654, 23.802], [6.227, 2.249, 18.98], [0.874, 0.38, 15.603], [9.017, 6.665, 15.408], [6.566, 4.146, 23.865], [3.723, 9.415, 21.847], [1.038, 7.816, 18.186], [6.609, 3.051, 15.682], [3.758, 4.152, 23.813], [5.136, 7.649, 22.337], [7.718, 5.897, 23.435], [6.389, 7.204, 16.624], [1.321, 7.653, 23.855], [8.974, 2.401, 21.854], [5.13, 0.651, 22.335], [2.291, 0.81, 16.835], [4.824, 9.019, 18.814], [7.576, 8.841, 18.707], [10.38, 0.654, 22.338], [4.781, 0.607, 20.261], [6.276, 10.438, 18.88], [3.226, 9.614, 19.692], [6.571, 7.648, 23.861], [2.933, 5.584, 19.666], [5.453, 1.537, 15.956], [7.718, 9.402, 23.432], [4.11, 2.457, 19.491], [9.993, 9.09, 17.836], [0.912, 5.811, 18.805], [2.468, 5.901, 23.432], [6.245, 9.4, 22.047], [2.467, 2.402, 23.44], [9.006, 4.152, 23.809], [2.36, 3.618, 19.569], [1.314, 0.651, 23.864], [10.468, 0.618, 20.205], [9.252, 2.379, 18.476], [5.726, 8.673, 13.822], [3.792, 5.928, 18.047], [9.005, 0.65, 23.81], [10.056, 7.719, 20.193], [4.742, 4.263, 20.202], [9.432, 5.739, 19.705], [6.563, 0.651, 23.861], [7.748, 4.605, 19.715], [3.756, 0.654, 23.809], [1.317, 4.155, 23.867], [10.383, 7.654, 22.333], [7.968, 2.626, 19.903], [8.098, 7.92, 16.794], [10.382, 4.15, 22.341], [6.55, 0.293, 16.984], [8.973, 5.903, 21.849], [9.01, 7.655, 23.802], [3.725, 5.898, 21.849], [2.467, 9.405, 23.43], [3.723, 2.406, 21.855], [5.13, 4.147, 22.34], [10.274, 3.965, 20.286], [6.247, 5.896, 22.05], [0.746, 2.368, 19.268], [2.428, 7.743, 19.831], [4.09, 2.138, 17.439], [6.984, 2.887, 12.994], [1.09, 2.444, 17.319], [6.245, 6.82, 11.717], [9.232, 1.736, 16.014], [6.148, 4.86, 17.622], [7.779, 0.5, 20.102], [4.276, 0.015, 13.25], [2.9, 8.585, 13.365], [2.444, 1.03, 19.244], [3.854, 2.353, 10.914], [7.655, 9.568, 12.301], [0.155, 5.232, 16.535], [3.773, 0.359, 15.498], [4.102, 8.039, 16.072], [1.322, 7.157, 16.385], [0.273, 8.703, 14.544]]}, "structure_after_r2SCAN": {"cell_angstrom": [10.5, 10.5, 29.0], "elements": "O O O O Si O Si O O O O O Si O O Si Si Si O Si Si O O O Si O Si O O Si O O O Si O O O O O Si Si O O Si O O O O O Si Si O O O O O O Si Si O Si O O O Si Si O O Si O O Si O Hf Hf O O O O O O O O O O O O Hf O O Hf Hf O O O Hf Hf O O Hf O Hf Hf O Hf Hf Hf Hf O O Hf O Hf O O O O O O O O O O Hf O O O O Hf Hf Hf Hf O O O O Hf O Hf O O Hf O O Ba O Ba Ba Ba O Ca O O O O Ca O Ba O Ba", "tags": "0100111100100001010001101111000100100000111011001000101111110001101011012121122222111221122212221112111211211122221211112111212221121222222121111111111111111111", "positions_angstrom": [[7.958, 3.794, 7.493], [6.276, 8.973, 9.961], [5.118, 6.359, 5.193], [9.864, 5.05, 5.942], [2.969, 9.559, 9.437], [1.044, 3.1, 9.801], [3.64, 3.293, 12.291], [8.04, 9.363, 14.911], [9.252, 0.925, 7.645], [0.346, 1.408, 5.512], [4.307, 2.658, 13.562], [6.62, 9.999, 7.507], [1.799, 3.466, 8.456], [5.679, 4.941, 7.282], [5.818, 0.955, 5.334], [0.864, 3.283, 11.394], [1.825, 1.175, 6.189], [6.798, 10.269, 10.905], [1.164, 7.209, 6.4], [4.845, 2.131, 5.885], [5.746, 4.946, 5.649], [5.977, 3.612, 9.551], [6.385, 0.735, 14.075], [1.703, 10.051, 6.195], [0.866, 0.347, 10.935], [5.626, 0.644, 11.448], [-0.012, 6.21, 11.61], [9.392, 4.278, 14.555], [5.318, 7.782, 7.523], [0.31, 5.913, 6.974], [3.46, 8.271, 5.848], [4.477, 4.532, 11.459], [8.858, 8.914, 8.674], [5.643, 9.071, 8.456], [3.182, 8.487, 10.662], [2.117, 8.838, 8.274], [7.311, 4.863, 5.185], [4.976, 3.59, 5.133], [1.847, 2.175, 7.477], [2.095, 8.552, 6.675], [8.919, 7.307, 9.161], [0.975, 9.471, 11.822], [7.775, 0.578, 9.874], [9.296, 1.217, 6.015], [10.366, 4.566, 11.451], [3.346, 3.909, 8.888], [4.357, 10.012, 8.774], [9.771, 6.56, 8.0], [7.543, 6.656, 9.54], [6.4, 3.652, 7.966], [5.002, 7.804, 5.923], [8.697, 2.614, 5.439], [9.956, 7.149, 10.434], [8.28, 0.032, 5.466], [10.265, 0.213, 9.837], [7.325, 5.448, 13.266], [2.084, 3.727, 12.369], [8.969, 10.49, 8.936], [6.932, 9.718, 13.768], [1.516, 6.768, 11.834], [6.719, 10.214, 5.87], [3.318, 1.574, 5.611], [5.481, 2.404, 7.395], [0.56, 1.709, 11.82], [8.715, 5.657, 14.028], [8.514, 4.124, 5.997], [2.271, 0.351, 10.113], [6.064, 8.851, 5.245], [4.416, 3.578, 10.046], [9.694, 6.511, 12.961], [1.253, 4.799, 7.707], [2.155, 8.264, 11.933], [6.047, 2.509, 21.784], [8.97, 9.685, 19.442], [7.512, 2.506, 23.176], [2.044, 9.575, 17.551], [8.765, 6.458, 17.693], [0.794, 6.009, 21.787], [0.795, 9.513, 21.784], [0.797, 2.512, 21.793], [8.77, 9.522, 21.586], [3.558, 7.763, 23.543], [6.02, 2.387, 18.744], [0.727, 0.509, 15.316], [8.836, 6.737, 15.232], [6.364, 4.254, 23.606], [3.522, 9.523, 21.587], [0.807, 7.933, 17.974], [6.46, 3.21, 15.437], [3.557, 4.261, 23.553], [4.934, 7.757, 22.077], [7.517, 6.006, 23.175], [6.205, 7.317, 16.398], [1.12, 7.762, 23.596], [8.773, 2.51, 21.594], [4.928, 0.759, 22.076], [2.113, 0.928, 16.567], [4.585, 9.228, 18.42], [7.339, 8.986, 18.46], [10.178, 0.762, 22.078], [4.579, 0.715, 20.0], [6.069, 10.604, 18.594], [3.029, 9.746, 19.412], [6.37, 7.757, 23.602], [2.748, 5.692, 19.41], [5.254, 1.721, 15.669], [7.517, 9.511, 23.172], [3.912, 2.582, 19.231], [9.755, 9.202, 17.581], [0.728, 5.914, 18.586], [2.267, 6.009, 23.172], [6.044, 9.508, 21.787], [2.265, 2.51, 23.181], [8.804, 4.261, 23.55], [2.166, 3.729, 19.289], [1.113, 0.759, 23.605], [10.268, 0.711, 19.944], [9.042, 2.472, 18.239], [5.654, 8.763, 13.611], [3.616, 6.018, 17.798], [8.804, 0.758, 23.551], [9.861, 7.84, 19.931], [4.54, 4.383, 19.948], [9.25, 5.837, 19.476], [6.361, 0.759, 23.602], [7.564, 4.71, 19.5], [3.555, 0.762, 23.549], [1.116, 4.263, 23.608], [10.182, 7.762, 22.074], [7.764, 2.733, 19.671], [7.916, 8.013, 16.6], [10.181, 4.258, 22.082], [6.411, 0.543, 16.737], [8.771, 6.012, 21.59], [8.809, 7.763, 23.543], [3.524, 6.007, 21.59], [2.266, 9.514, 23.171], [3.522, 2.514, 21.595], [4.929, 4.255, 22.081], [10.088, 4.059, 20.033], [6.046, 6.005, 21.791], [0.554, 2.473, 19.012], [2.263, 7.858, 19.557], [3.895, 2.284, 17.164], [6.949, 2.984, 12.824], [0.893, 2.57, 17.068], [6.075, 6.875, 11.629], [8.996, 1.763, 15.817], [5.988, 4.981, 17.398], [7.56, 0.619, 19.87], [4.179, 0.014, 13.081], [2.838, 8.541, 13.322], [2.25, 1.157, 18.986], [3.785, 2.357, 10.927], [7.663, 9.696, 12.219], [0.048, 5.255, 16.353], [3.618, 0.418, 15.284], [3.891, 8.087, 15.886], [1.116, 7.234, 16.2], [0.1, 8.778, 14.391]]}, "run_times": ["melt and quench of 2 cells with the learned potential PET-MAD, 64 runs (160 atoms): 2,040 to 4,809 s each on 4 vCPUs (AMD EPYC, Intel Xeon).", "r²SCAN relaxation, 128 runs (160 atoms): 93 to 1,182 s each on 16 vCPUs (AMD EPYC, Intel Xeon).", "HSE06 single point, 4 runs (160 atoms): 399 to 710 s each on 16 vCPUs (AMD EPYC, Intel Xeon)."]}